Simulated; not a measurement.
{"formula": "YIrPdSi2", "space_group": "I-4m2", "property": "electric field gradients and quadrupole couplings", "method": {"name": "r²SCAN", "program": "our DFT code", "known_error": "These runs use's own PAW data, which differ from the ground state's."}, "notes": ["The gradients are for atoms at rest. Vzz is the tensor's principal value of largest size. A coupling is the size of eQVzz/h, for the isotope's tabulated quadrupole moment Q (Stone, IAEA, INDC(NDS)-0833, 2021).", "Spin–orbit coupling is left out, which can move the gradients at and beside Ir. In our tests it moved some heavy elements' by next to nothing, and Bi's in Bi₂Se₃ by over half."], "caution": "Some of these results are doubtful; see the notes after them.", "values": {"sites": {"Y": {"Vzz_1e21_V_per_m2": -1.42, "asymmetry": 0.0}, "Ir": {"Vzz_1e21_V_per_m2": -10.1, "asymmetry": 0.0, "Vzz_axis": "along c", "isotope": "191Ir", "quadrupole_coupling_size_MHz": 200, "highest_NQR_line_MHz": 99.9}, "Pd": {"Vzz_1e21_V_per_m2": 1.84, "asymmetry": 0.0, "isotope": "105Pd", "quadrupole_coupling_size_MHz": 29.3, "highest_NQR_line_MHz": 8.8}, "Si": {"Vzz_1e21_V_per_m2": -1.16, "asymmetry": 0.19}}}, "structure": {"cell": {"a": 4.08, "c": 9.979}, "sites": [["Y", "2a", 0, 0, 0], ["Ir", "2c", 0, 0.5, 0.25], ["Pd", "2d", 0, 0.5, 0.75], ["Si", "4e", 0, 0, 0.3814]], "relaxed_in": "r²SCAN", "starting_structure": "a calculated one from the Open Quantum Materials Database"}, "ground_state": {"method": "r²SCAN", "program": "our DFT code", "energy_above_hull_meV_per_atom": 59, "magnetic_order": "none"}, "notes_on_the_results": {"notes": ["By Löwdin's projections in our DFT code, Ir's d orbitals hold 8.15 electrons, and dxy + dx²−y² − (dxz + dyz)/2 − dz² is −0.07, with z along the axis of Vzz. These counts move charge from anions to cations, so they compare only between sites with like neighbours, and to about 0.03 electron. A positive imbalance makes Vzz more positive, but uneven p orbitals, which aren't counted, often outweigh it.", "The gradient at Pd is what is left of large parts that cancel. In our repeats of gradients over 0.3 × 10²¹ V/m² that passed our other checks, our DFT code's and VASP's sizes differed by over a quarter at 3 of 36 sites of Pd.", "The gradient at Ir is less sure than the known error says.", "At Y, Pd and Si, a coarser mesh of k-points may change the gradient by up to a quarter, or by 0.04 × 10²¹ V/m² where it is small."]}, "run_times": {"this_property": ["Our DFT code, r²SCAN single point with electric field gradients (5 atoms, 4,800 k-points): 1.8 min on 4 vCPUs (Intel Xeon).", "Our DFT code, r²SCAN single point with electric field gradients on a coarser k-mesh as a check (5 atoms, 2,304 k-points): 16 s on 4 vCPUs (Intel Xeon).", "Our DFT code, r²SCAN single point (5 atoms, 1,125 k-points): 12 s on 4 vCPUs (AMD EPYC).", "Together these used 8.9 vCPU-minutes."]}}